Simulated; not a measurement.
{"formula": "La4ReBr5", "space_group": "C2/m", "property": "plasma frequency and Fermi velocity", "method": {"name": "r²SCAN+rVV10", "program": "The DFT code and BoltzTraP2 26.3.1", "known_error": "In our tests on 28 metals, its plasma frequencies missed the measured ones by 13% in the median and were mostly too high, most of all in the magnets Fe and FeSn, at 1.7 and 2.6 times the measured."}, "notes": ["BoltzTraP2 interpolated the bands from 1352 irreducible k-points. The sums over the Fermi surface are at 300 K, without spin–orbit coupling. The plasma frequency is Drude's, unscreened. All electrons are taken to have one mean free path λ, which isn't calculated. Correlations that make electrons heavier are left out."], "caution": "Some of these results are doubtful; see the notes after them.", "structure": {"cell": {"a": 18.656, "b": 4.293, "c": 9.002, "beta": 108.35}, "sites": [["La", "4i", 0.1483, 0, 0.0771], ["La", "4i", 0.4898, 0, 0.7636], ["Re", "2a", 0, 0, 0], ["Br", "2c", 0, 0, 0.5], ["Br", "4i", 0.3181, 0, 0.6655], ["Br", "4i", 0.3347, 0, 0.1631]], "relaxed_in": "r²SCAN+rVV10", "starting_structure": "a calculated one from the Alexandria database"}, "values": {"plasma_frequency_eV": 1.01, "rms_fermi_velocity_1e5_m_per_s": 1.68, "resistivity_times_mean_free_path_1e-16_ohm_m2": 91.5, "lowest_plasma_frequency_eV": 0.29, "highest_plasma_frequency_eV": 1.68, "resistivity_times_mean_free_path_along_best_axis_1e-16_ohm_m2": 34.8, "resistivity_times_mean_free_path_along_worst_axis_1e-16_ohm_m2": 866}, "ground_state": {"method": "r²SCAN+rVV10", "program": "dft", "energy_above_hull_meV_per_atom": 49, "magnetic_order": "none"}, "notes_on_the_results": {"notes": ["The plasma frequency is 1.68 eV along b, 0.42 at 19° from a and 0.29 at 19° from the normal to the ab plane, with a root mean square of 1.01. On their own k-mesh, these sums have 0.48 states per eV and atom at the Fermi level.", "The resistivity times λ is 34.8 × 10⁻¹⁶ Ω m² along b, 347 at 11° from a and 866 at 11° from the normal to the ab plane, with a harmonic mean of 91.5.", "Its free electrons move almost only along one direction. Such a metal often opens a gap by a Peierls distortion, which needs a larger cell or less symmetry than the relaxation allows.", "The remaining notes are on the crystal's structure and ground state.", "Spin–orbit coupling takes the ground state's density of states at the Fermi level from 0.48 to 0.35 per eV per atom."]}, "run_times": {"this_property": ["r²SCAN+rVV10 single point with band energies, 7 runs (10 atoms, 160 k-points): from 8 s (bands at 64 k-points) to 40 s (bands at 457 k-points) on 16 vCPUs, summing to 3.3 min.", "BoltzTraP2, band interpolation and Boltzmann transport, 4 runs (10 atoms, 3 bands): from 2 s (176 irreducible k-points) to 8 s (1,352 irreducible k-points) on 4 vCPUs (Intel Xeon), summing to 16 s.", "Together these used 54 vCPU-minutes."]}}